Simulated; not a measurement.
{"formula": "CaSbS2F", "space_group": "P4/nmm", "property": "spin–orbit splittings at the band edges", "method": {"name": "r²SCAN with spin–orbit coupling", "program": "dft", "known_error": "In our tests on 11 semiconductors with no atom heavier than tellurium, r²SCAN's split-off energies were typically 5% under the measured ones (in Carrier and Wei, arXiv:cond-mat/0403409), while its gaps are usually too narrow, and its spin splittings have had only one test against measurement (Sakano et al., arXiv:1205.3005)."}, "notes": ["The bands, and so the gap, were made self-consistent with spin–orbit coupling, with no atom moved."], "caution": "The crystal's structure or ground state is in some doubt; see the notes after the results.", "values": {"r²SCAN_gap_without_the_coupling_eV": 0.1, "r²SCAN_gap_with_the_coupling_eV": 0.0}, "structure": {"origin_choice": 2, "cell": {"a": 3.861, "c": 13.556}, "sites": [["Ca", "2c", 0.25, 0.25, 0.0981], ["Sb", "2c", 0.25, 0.25, 0.6381], ["S", "2c", 0.25, 0.25, 0.3815], ["S", "2c", 0.25, 0.25, 0.8147], ["F", "2a", 0.75, 0.25, 0]], "relaxed_in": "r²SCAN+rVV10", "starting_structure": "a calculated one, made by putting other elements into a structure from the Materials Project or the Crystallography Open Database and relaxing it with the learned potential PET-OMat"}, "ground_state": {"method": "r²SCAN+rVV10", "program": "dft", "energy_above_hull_meV_per_atom": 4, "magnetic_order": "none"}, "notes_on_the_results": {"notes": ["With the coupling any gap is under 0.05 eV in this functional, so there are no band edges to tell of.", "HSE06 with the coupling keeps a gap, of 0.14 eV.", "The remaining notes are on the crystal's structure and ground state.", "In r²SCAN+rVV10, a gap as narrow as this crystal's is often half the real one, or less."]}, "run_times": {"this_property": ["r²SCAN single point, 2 runs (10 atoms): 7 s (50 k-points) and 12 s (196 k-points) on 4 vCPUs (AMD EPYC).", "r²SCAN single point with band energies, 4 runs (10 atoms, 128 k-points): from 8 s (bands at 4 k-points) to 19 s (bands at 87 k-points) on 4 vCPUs (AMD EPYC), summing to 52 s.", "r²SCAN+SOC single point with band energies (10 atoms, 72 k-points, with a search for the band edges over many further k-points): 38 s on 16 vCPUs (AMD EPYC).", "Together these used 15 vCPU-minutes."]}}